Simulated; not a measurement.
{"formula": "YAg3Sc2S6", "space_group": "C2/m", "property": "spin–orbit splittings at the band edges", "method": {"name": "r²SCAN with spin–orbit coupling", "program": "dft", "known_error": "In our tests on 11 semiconductors with no atom heavier than tellurium, r²SCAN's split-off energies were typically 5% under the measured ones (in Carrier and Wei, arXiv:cond-mat/0403409), while its gaps are usually too narrow, and its spin splittings have had only one test against measurement (Sakano et al., arXiv:1205.3005)."}, "notes": ["The bands, and so the gap, were made self-consistent with spin–orbit coupling, with no atom moved.", "The crystal has an inversion, which with time reversal keeps every level twofold, so no band's spins are split.", "Coordinates of k are in the reciprocal axes of the conventional cell.", "The remaining notes are on the crystal's structure and ground state.", "r²SCAN puts Cu's and Ag's filled d levels too high, so such a compound's gap is typically 0.6 to 1.1 eV too narrow, and can close."], "values": {"r²SCAN_gap_without_the_coupling_eV": 1.93, "r²SCAN_gap_with_the_coupling_eV": 1.92, "valence_top_at": "zone-boundary point k = (1, 0, −0.5)", "conduction_bottom_at": "zone-boundary point k = (0.5, 0.5, 0)", "valence_spin_splitting_meV": 0, "valence_spin_splitting_coefficient_α_eV_Å": 0, "conduction_spin_splitting_meV": 0, "conduction_spin_splitting_coefficient_α_eV_Å": 0}, "structure": {"cell": {"a": 15.449, "b": 3.847, "c": 9.164, "beta": 107.83}, "sites": [["Ag", "2a", 0, 0, 0], ["Ag", "4i", 0.3257, 0, 0.5852], ["Y", "2c", 0, 0, 0.5], ["Sc", "4i", 0.3317, 0, 0.1579], ["S", "4i", 0.1603, 0, 0.0236], ["S", "4i", 0.1827, 0, 0.652], ["S", "4i", 0.4934, 0, 0.7072]], "relaxed_in": "r²SCAN", "starting_structure": "a calculated one from the Alexandria database"}, "ground_state": {"method": "r²SCAN", "program": "dft", "energy_above_hull_meV_per_atom": 31, "magnetic_order": "none"}, "notes_on_the_results": {"notes": ["Without the coupling, neither edge is a threefold level that lies clear of the other bands, so no split-off energy is given."]}, "run_times": {"this_property": ["r²SCAN+SOC single point with band energies (12 atoms, 36 k-points, with a search for the band edges over many further k-points): 14 s on 16 vCPUs (AMD EPYC)."]}}